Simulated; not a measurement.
{"formula": "BaNiCuSi", "space_group": "P6_3mc", "property": "Bader charges", "method": {"name": "r²SCAN, with Bader's analysis of the density", "program": "our DFT code", "known_error": "In our tests on over 100 crystals, our DFT code's and VASP's mean charges of an element differed by 0.01 e in the median, and by about 0.3 e at most, in perchlorates, where our DFT code's match a calculation with all the electrons."}, "notes": ["A Bader charge is not an oxidation state: in a salt it's usually smaller, and in an alloy it also counts how the atoms share the space.", "Our own script averages the atoms' charges, and gives any maximum of the density on a bond between two like atoms of a non-metal or metalloid to those atoms.", "Electrons between the atoms, as in an electride, count as an atom's unless the density has a maximum there."], "values": {"mean_charges_e": {"Ba": 1.16, "Ni": -0.52, "Cu": -0.33, "Si": -0.31}, "mean_basin_volumes_Å3": {"Ba": 28.6, "Ni": 16.5, "Cu": 16.2, "Si": 20.5}}, "structure": {"cell": {"a": 4.094, "c": 11.265}, "sites": [["Ba", "2b", "1/3", "2/3", 0], ["Ni", "2b", "1/3", "2/3", 0.2787], ["Cu", "2b", "1/3", "2/3", 0.7213], ["Si", "2a", 0, 0, 0.2602]], "relaxed_in": "r²SCAN", "starting_structure": "a calculated one from the Open Quantum Materials Database"}, "ground_state": {"method": "r²SCAN", "program": "our DFT code", "energy_above_hull_meV_per_atom": 36, "magnetic_order": "none"}, "run_times": {"this_property": ["Our DFT code, r²SCAN single point with Bader charges (8 atoms, 720 k-points): 36 s on 4 vCPUs (AMD EPYC)."]}}